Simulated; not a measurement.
{"formula": "Ca2ZnAl6", "space_group": "C2/m", "property": "optical response and colour of a metal", "method": {"name": "r²SCAN", "program": "dft", "known_error": "In our tests on 21 metals, its reflectance near 633 nm missed the measured one by 4 percentage points in the median, but by 19 to 28 in copper, TiN and AuAl₂, and in an earlier test by 38 in VN."}, "notes": ["The spectrum is that of independent particles, without local fields or spin–orbit coupling. The free electrons' damping isn't calculated, but taken as 0.1 eV. The transitions between bands are smeared by 0.1 eV, and their lifetimes, which would smooth peaks and dips, are left out.", "A reflectance is a flat surface's at normal incidence, and the colour is that of its mirror reflection in daylight. They and ε are means over polarisations. The film is free-standing and has that mean ε, and the sunlight is AM1.5G. The sphere is far smaller than the wavelength, and a value for a range is a mean over photon energy.", "The lowest plasmon is taken as the first energy at which ε₁ rises through zero with an ε₂ under 2, or under 5 if that zero is sharp. The strongest peak of energy loss can lie far higher. Over 8 eV ε₁ often grazes zero, so the plasmon can be many eV wide, and another zero could have counted. Its energy hasn't been tested against measurement."], "structure": {"cell": {"a": 9.987, "b": 5.855, "c": 6.316, "beta": 103.44}, "sites": [["Ca", "4i", 0.3511, 0, 0.131], ["Zn", "2a", 0, 0, 0], ["Al", "4i", 0.1189, 0, 0.6773], ["Al", "8j", 0.1338, 0.2667, 0.3403]], "relaxed_in": "r²SCAN", "starting_structure": "a calculated one from the Alexandria database"}, "values": {"unscreened_plasma_energy_of_free_electrons_eV": 4.82, "least_unscreened_plasma_energy_over_polarisations_eV": 4.15, "polarisation_of_plasmon_and_onset": "in the direction in which the crystal conducts best", "lowest_plasmon_eV": 13.45, "interband_onset_eV": null, "reflectance_percent": {"450 nm": 69, "550 nm": 68, "633 nm": 69, "650 nm": 68}, "permittivity_at_633_nm": {"ε1": -12, "ε2": 33}, "interband_ε2": {"0.5 eV": 83, "0.75 eV": 59, "1 eV": 47, "1.25 eV": 42, "1.5 eV": 36, "2 eV": 31, "3 eV": 16, "5 eV": 3.8}, "plasmonic_quality_−ε1/ε2_at_633_nm": 0.36, "colour_CIELAB": {"L*": 86, "a*": 1, "b*": 0, "C*": 1}, "sunlight_absorbed_by_an_opaque_piece_percent": 31, "daylight_through_a_10_nm_film_percent": 14, "width_of_hyperbolic_range_eV": 0.0, "absorption_of_a_small_sphere_in_water_um2_per_um3": {"400 to 700 nm": 9.7, "700 to 1350 nm": 3.5}, "mean_interband_ε2_from_800_to_2500_nm": 51}, "ground_state": {"method": "r²SCAN", "program": "dft", "energy_above_hull_meV_per_atom": 84, "magnetic_order": "none"}, "notes_on_the_results": {"notes": ["The free electrons' plasma energy is 4.82 eV (5.6 along a, 4.6 along b and 4.2 perpendicular to the ab plane). The plasmon is given for light polarised in the direction in which the crystal conducts best. With the transitions between bands, the lowest plasmon lies at 13.45 eV, where that polarisation's ε₁ rises through zero and ε₂, with the free electrons' part, is 0.14.", "For light polarised in the direction in which the crystal conducts best, the ε₂ of the transitions between bands is already over 1 at 0.3 eV, the lowest energy that is looked at, so no onset is given. A clear window, in which it stays under 1 just above the plasmon, is looked for only where the plasmon lies under 5 eV.", "At 633 nm, depending on the polarisation, the reflectance runs from 64 to 74%, a contrast of 10 points.", "The absorption of a small sphere of it in water has no strong, clear peak between 0.5 and 5 eV, but rises to 93 μm² per μm³ by 5 eV. The sphere's plasmon needs ε₁ near −3.5 and a small ε₂.", "From 0.97 eV to 1.86 eV, ε₁ is negative for one polarisation and positive for another. But to count as hyperbolic it has to be larger in size than ε₂ in both, and no such range is 0.05 eV wide. Within that stretch it comes nearest at 1.20 eV, where ε is −17 + 54i at 16° from a and 6.7 + 38i at 29° from c."]}, "run_times": {"this_property": ["r²SCAN single point with independent-particle optics (9 atoms, 384 k-points, 89 bands, k·p interpolation between the k-points): 37 s on 16 vCPUs (AMD EPYC)."]}}